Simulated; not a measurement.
{"formula": "CaPt2Au3", "space_group": "P6/mmm", "property": "Bader charges", "method": {"name": "r²SCAN, with Bader's analysis of the density", "program": "our DFT code", "known_error": "In our tests on over 100 crystals, our DFT code's and VASP's mean charges of an element differed by 0.01 e in the median, and by about 0.3 e at most, in perchlorates, where our DFT code's match a calculation with all the electrons."}, "notes": ["A Bader charge is not an oxidation state: in a salt it's usually smaller, and in an alloy it also counts how the atoms share the space.", "Our own script averages the atoms' charges, and gives any maximum of the density on a bond between two like atoms of a non-metal or metalloid to those atoms.", "Electrons between the atoms, as in an electride, count as an atom's unless the density has a maximum there.", "The values leave out spin–orbit coupling."], "structure": {"cell": {"a": 5.472, "c": 4.537}, "sites": [["Ca", "1a", 0, 0, 0], ["Pt", "2c", "1/3", "2/3", 0], ["Au", "3g", 0.5, 0, 0.5]], "relaxed_in": "r²SCAN", "starting_structure": "a calculated one from the Alexandria database"}, "values": {"mean_charges_e": {"Ca": 1.52, "Pt": -0.45, "Au": -0.21}, "mean_basin_volumes_Å3": {"Ca": 14.2, "Pt": 20.7, "Au": 20.7}}, "ground_state": {"method": "r²SCAN", "program": "our DFT code", "energy_above_hull_meV_per_atom": 79, "magnetic_order": "none"}, "run_times": {"this_property": ["Our DFT code, r²SCAN single point with Bader charges (6 atoms, 891 k-points): 26 s on 4 vCPUs (Intel Xeon)."]}}